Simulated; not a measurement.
{"formula": "Ga4SbAs3", "space_group": "P-43m", "property": "point defect", "of": {"defect": "Sb vacancy"}, "method": {"name": "DD-RSH-CAM supercell at one k-point, with the atoms relaxed from where r²SCAN+rVV10 left them after a search in PBEsol, and corrected for its size, with r²SCAN+rVV10's changes of energy in a larger supercell of 96 atoms", "program": "VASP 6.6.1, with our DFT code for the band gap and the permittivities, and pydefect 0.10.1 for the correction", "known_error": "Seven anion vacancies' levels were 0.2 eV from measured ones on average; those tests had no larger supercell and no relaxation in the hybrid."}, "notes": ["Those differ slightly, which adds to the error of any difference between the runs, and can by itself fail a check.", "Charges from +3 to −3 were calculated, in a supercell of 48 atoms whose images lie 10.0 Å apart. There, at one mean-value k-point, away from Γ, VASP relaxed 19 defect structures with PBEsol, and then, with r²SCAN+rVV10, the best at each charge that the defect held. A relaxation stops, often at its first step in the second functional, once it is predicted to gain under 4 meV more in the first or 8 meV in the second, and that gain is counted. One that runs out of steps may have up to 50 meV left. The size correction (after Kumagai and Oba) uses a static permittivity of 13.4, from our DFT code's perturbation theory with r²SCAN. That functional gives this crystal a direct gap of only 0.49 eV, so the permittivity is a rough one, from a coarse k-mesh that avoids the points of high symmetry.", "The remaining notes are on the crystal's structure and ground state.", "With spin–orbit coupling a gap in r²SCAN+rVV10 is usually too narrow, so it needn't be nearer the real one than the gap without."], "caution": "Some of these results are doubtful; see the notes after them.", "values": {"host_band_gap_eV": 0.91, "stable_charges": [1, -1], "further_charges_may_be_stable": true, "transition_levels": [{"charges": "+1/-1", "above_valence_band_eV": 0.55, "below_conduction_band_eV": 0.36}]}, "structure": {"cell": {"a": 5.764}, "sites": [["Ga", "4e", 0.2584, 0.2584, 0.2584], ["Sb", "1a", 0, 0, 0], ["As", "3c", 0, 0.5, 0.5]], "relaxed_in": "r²SCAN+rVV10", "starting_structure": "an ordered model of a disordered alloy, made by putting other elements into a structure from the Materials Project or the Crystallography Open Database and relaxing it with the learned potential PET-OMat"}, "ground_state": {"method": "r²SCAN+rVV10", "program": "our DFT code", "energy_above_hull_meV_per_atom": 29, "magnetic_order": "none"}, "notes_on_the_results": {"notes": ["VASP then relaxed the perfect cell and seven of the defect's structures in DD-RSH-CAM, on the same lattice but without dispersion forces. The perfect cell's atoms moved by up to 0.01 Å, which gained 0.00 eV, and the defect's structures were given the same moves beforehand. The valence-band top is the perfect cell's highest level, moved by r²SCAN's step from its k-point to the true top. The gap of 0.91 eV is DD-RSH-CAM's by our DFT code on r²SCAN's structure, plus the 0.02 eV by which relaxing widened it at the cell's k-point. These values leave out spin–orbit coupling, which narrows the ground state's gap by 0.14 eV. DD-RSH-CAM's share of exact exchange falls from 100% at short range to 8% at long range, which is the inverse of the crystal's electronic permittivity, and is half way between at 0.4 Å.", "With r²SCAN+rVV10, VASP also relaxed the states that are stable or nearly so in a larger supercell, of 96 atoms whose images lie 14.1 Å apart, and corrected them likewise. That changed their energies by −0.16 eV at +1, −0.24 eV at 0 and −0.10 eV at −1. DD-RSH-CAM wasn't run in that cell, and its energies at those charges are given the same changes.", "As the Fermi level rises through the gap, the defect's charge goes from +1 to −1. (+1/−1) lies 0.55 eV above the valence-band top and 0.36 eV below the conduction-band bottom. It takes more than one electron at once, but there the charge 0 lies 0.07 eV higher, so near that a negative U isn't shown.", "Counting from the valence-band top, the study from r²SCAN+rVV10's energies, in HSE06's gap of 0.8 eV, has (+1/−1) at 0.37 eV. That puts (+1/−1) 0.46 eV below HSE06's conduction-band bottom.", "At a charge of +1, its 4 nearest Ga (at first 2.57 Å away) move by up to 0.3 Å outwards and 0.6 Å inwards. At a charge of −1, its 4 nearest Ga (at first 2.57 Å away) move about 0.5 Å inwards.", "At a charge of +3 it can rearrange, but the best such structure that was found misses being stable by 0.40 eV where it comes nearest: its 4 nearest Ga (at first 2.57 Å away) move about 0.35 Å outwards.", "The defect's own relaxation in DD-RSH-CAM gained 0.01 eV at +3, 0.01 eV at +2, 0.01 eV at +1, 0.01 eV at 0, 0.01 eV at −1, 0.02 eV at −2 and 0.02 eV at −3.", "The following capture's numbers are only for information, and aren't settled, since one of its two states isn't counted as stable. At a charge of −1 the defect can capture a hole from the valence-band top, which frees 0.48 eV. The atoms then move, by 7.5 amu^½ Å in mass-weighted distance, and give 0.33 eV to phonons, so the emission peaks at 0.14 eV. By the forces that set off that motion, the phonons' mean energy is 14 meV, and so the Huang–Rhys factor is 23. That makes the band 0.16 eV wide at half its height in the cold, and 0.31 eV at 300 K. The two states' parabolas cross 0.02 eV up, which is the classical barrier to capture without light. Any error in DD-RSH-CAM's gap passes into these energies. This capture is at the level (0/−1), 0.48 eV above the valence-band top and 0.43 eV below the conduction-band bottom. That isn't among the levels above, since the state at a charge of 0 misses being stable by 0.07 eV where it comes nearest. In that state, with one unpaired electron, its 4 nearest Ga (at first 2.57 Å away) move by up to 0.6 Å inwards.", "The study in r²SCAN has these doubts, which the hybrid hasn't tested. With the Fermi level at the conduction-band bottom, As on Sb's site and a distant vacancy of As together cost 0.8 eV less, so there this vacancy may turn into such a pair.", "The remaining notes are on the crystal's structure and ground state.", "In r²SCAN+rVV10, a gap as narrow as this crystal's is often half the real one, or less."]}, "run_times": {"this_property": ["Our DFT code, r²SCAN DFPT permittivity and Born charges with their ground state (8 atoms, 256 k-points, further k-points of its own for the field's response): 22 s on 16 vCPUs (AMD EPYC).", "Our DFT code, RPA@r²SCAN dielectric matrix at one q-point with its ground state (8 atoms, 4 k-points, 799 empty bands, 150 eV screening cutoff): 10 s on 16 vCPUs (AMD EPYC).", "Our DFT code, DD-RSH-CAM single point (8 atoms, 5×5×5 k-mesh): 27 s on 16 vCPUs (AMD EPYC).", "Our DFT code, DD-RSH-CAM's screened stand-in single point with band energies (8 atoms, 5×5×5 k-mesh, bands at 1 k-point): 43 s on 16 vCPUs (AMD EPYC).", "Our DFT code, r²SCAN single point, 2 runs (8 atoms): 6 s (54 k-points) and 8 s (256 k-points) on 4 vCPUs (AMD EPYC).", "Our DFT code, r²SCAN single point with band energies, 3 runs (8 atoms): from 4 s (5×5×5 k-mesh, bands at 4 k-points) to 14 s (128 k-points, bands at 48 k-points) on 4 vCPUs (AMD EPYC), summing to 25 s.", "Our DFT code, HSE06 single point with band energies (8 atoms, 5×5×5 k-mesh, bands at 1 k-point): 26 s on 16 vCPUs (AMD EPYC).", "Our DFT code, r²SCAN DFPT permittivity and Born charges with their ground state (8 atoms, 54 k-points): 3.7 min on 4 vCPUs (Intel Xeon Platinum 8259CL).", "Our DFT code, r²SCAN DFPT Γ-point phonons with their ground state (8 atoms, 54 k-points): 6.3 min on 4 vCPUs (AMD EPYC 9R45).", "pydefect, finite-size charge corrections, 31 runs: 2 to 3 s each on 4 vCPUs, summing to 67 s.", "Its runs, timed or not, include those on the perfect crystal, and the semilocal search for the defect's structures."]}}